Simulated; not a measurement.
{"formula": "SrGa2O4", "space_group": "P2_1/c", "property": "electric field gradients and quadrupole couplings", "method": {"name": "r²SCAN", "program": "dft", "known_error": "In our tests on 74 crystals, 83 quadrupole couplings of various elements lay typically 10% from the measured ones, and within 25% four times in five, though small ones can be far off."}, "notes": ["The gradients are for atoms at rest. Vzz is the tensor's principal value of largest size. A coupling is the size of eQVzz/h, for the isotope's tabulated quadrupole moment Q (Stone, IAEA, INDC(NDS)-0833, 2021). A site's number counts its element's sites in the structure's order.", "The remaining notes are on the crystal's structure and ground state.", "The gap in r²SCAN is typically 20 to 30% too narrow, by our tests."], "caution": "Some of these results are doubtful; see the notes after them.", "structure": {"cell": {"a": 8.387, "b": 8.99, "c": 10.687, "beta": 93.98}, "sites": [["Sr", "4e", 0.0041, 0.2119, 0.3692], ["Sr", "4e", 0.4639, 0.7374, 0.151], ["Ga", "4e", 0.1777, 0.0559, 0.1402], ["Ga", "4e", 0.2201, 0.5645, 0.3697], ["Ga", "4e", 0.2945, 0.1078, 0.6206], ["Ga", "4e", 0.3043, 0.5948, 0.8901], ["O", "4e", 0.0212, 0.0114, 0.8203], ["O", "4e", 0.1524, 0.2439, 0.076], ["O", "4e", 0.2173, 0.5647, 0.0419], ["O", "4e", 0.2261, 0.7495, 0.2926], ["O", "4e", 0.2594, 0.5859, 0.5395], ["O", "4e", 0.2829, 0.0792, 0.2983], ["O", "4e", 0.3516, 0.0585, 0.7859], ["O", "4e", 0.4903, 0.161, 0.5669]], "relaxed_in": "r²SCAN", "starting_structure": "a calculated one from the Materials Project"}, "values": {"sites": {"Sr1": {"Vzz_1e21_V_per_m2": -6.25, "asymmetry": 0.88, "isotope": "87Sr", "quadrupole_coupling_size_MHz": 46.1, "highest_NQR_line_MHz": 7.18}, "Sr2": {"Vzz_1e21_V_per_m2": -4.95, "asymmetry": 0.93, "isotope": "87Sr", "quadrupole_coupling_size_MHz": 36.5, "highest_NQR_line_MHz": 5.63}, "Ga1": {"Vzz_1e21_V_per_m2": -3.29, "asymmetry": 0.8, "Vzz_axis": "at 14° to its shortest bond (to O)", "isotope": "69Ga", "quadrupole_coupling_size_MHz": 13.6, "highest_NQR_line_MHz": 7.48}, "Ga2": {"Vzz_1e21_V_per_m2": -3.19, "asymmetry": 0.03, "Vzz_axis": "at 22° to its shortest bond (to O)", "isotope": "69Ga", "quadrupole_coupling_size_MHz": 13.2, "highest_NQR_line_MHz": 6.59}, "Ga3": {"Vzz_1e21_V_per_m2": -3.74, "asymmetry": 0.67, "Vzz_axis": "at 18° to its shortest bond (to O)", "isotope": "69Ga", "quadrupole_coupling_size_MHz": 15.5, "highest_NQR_line_MHz": 8.31}, "Ga4": {"Vzz_1e21_V_per_m2": 3.74, "asymmetry": 0.42, "Vzz_axis": "at 57° to its shortest bond (to O)", "isotope": "69Ga", "quadrupole_coupling_size_MHz": 15.5, "highest_NQR_line_MHz": 7.95}, "O1": {"Vzz_1e21_V_per_m2": 6.6, "asymmetry": 0.34, "isotope": "17O", "quadrupole_coupling_size_MHz": 4.09, "highest_NQR_line_MHz": 1.2}, "O2": {"Vzz_1e21_V_per_m2": 7.12, "asymmetry": 0.71, "isotope": "17O", "quadrupole_coupling_size_MHz": 4.41, "highest_NQR_line_MHz": 1.22}, "O3": {"Vzz_1e21_V_per_m2": 6.18, "asymmetry": 0.88, "isotope": "17O", "quadrupole_coupling_size_MHz": 3.83, "highest_NQR_line_MHz": 1.03}, "O4": {"Vzz_1e21_V_per_m2": 6.6, "asymmetry": 0.9, "isotope": "17O", "quadrupole_coupling_size_MHz": 4.09, "highest_NQR_line_MHz": 1.1}, "O5": {"Vzz_1e21_V_per_m2": 6.97, "asymmetry": 0.85, "isotope": "17O", "quadrupole_coupling_size_MHz": 4.31, "highest_NQR_line_MHz": 1.17}, "O6": {"Vzz_1e21_V_per_m2": 6.16, "asymmetry": 0.86, "isotope": "17O", "quadrupole_coupling_size_MHz": 3.81, "highest_NQR_line_MHz": 1.03}, "O7": {"Vzz_1e21_V_per_m2": 7.13, "asymmetry": 0.51, "isotope": "17O", "quadrupole_coupling_size_MHz": 4.41, "highest_NQR_line_MHz": 1.27}, "O8": {"Vzz_1e21_V_per_m2": 7.55, "asymmetry": 0.4, "isotope": "17O", "quadrupole_coupling_size_MHz": 4.67, "highest_NQR_line_MHz": 1.36}}}, "ground_state": {"method": "r²SCAN", "program": "dft", "energy_above_hull_meV_per_atom": 0, "magnetic_order": "none"}, "notes_on_the_results": {"notes": ["By Löwdin's projections, Ga1's p orbital along the axis of Vzz holds 0.45 electrons, and the two across it 0.42 each on average; Ga3's p orbital along the axis of Vzz holds 0.44 electrons, and the two across it 0.42 each on average; Ga4's p orbital along the axis of Vzz holds 0.41 electrons, and the two across it 0.44 each on average. These counts move charge from anions to cations, so they compare only between sites with like neighbours, and to about 0.03 electron. In our tests an imbalance of under 0.2 electron followed the gradient poorly.", "Where the asymmetry is near 1, Vzz's sign and axis say little."]}, "run_times": {"this_property": ["r²SCAN single point with electric field gradients (56 atoms, 54 k-points): 37 s on 16 vCPUs (AMD EPYC).", "r²SCAN single point (56 atoms, 54 k-points): 56 s on 16 vCPUs (AMD EPYC).", "Together these used 25 vCPU-minutes."]}}